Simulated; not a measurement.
{"formula": "Cs4AsH", "space_group": "C2/c", "property": "orbital make-up of the electronic states", "method": {"name": "r²SCAN+rVV10, with Löwdin's projections of the states", "program": "our DFT code", "known_error": "In our tests on 61 crystals, our DFT code and VASP agreed within 0.05 eV on a centre and 1 point on a share nine times in ten, but another choice of orbitals often changes a share by 10 to 60% of itself, and typically moves a centre by 0.1 eV, or by 0.3 for an early metal's d and 0.7 for a metal's p."}, "notes": ["Our DFT code projects the states on free atoms' orbitals, made orthogonal by Löwdin's method, and our own script averages over energy, so counts and shares are approximate.", "A shell's centre is the mean energy of the middle 80% of its filled states, over all its element's atoms, and its marks are the means around their 10% and 90% points. Its count includes its share of the bonds, so a formally empty shell has one too.", "Energies are from the valence-band top, and states are counted down to −12 eV, or −17 for Cs 5p, As 4s and As 4p. A shell may have gaps between its marks, so its centre is a mean and needn't be a level. Weight in a distant band can pull a mark far out, and the centre too.", "The shares of the highest filled and the lowest empty state are means over any states that are degenerate with them. Those within 0.3 eV can differ, since a flatter band nearby can outweigh that state.", "The empty d shell of Cs isn't projected on, so the other atoms' shares take in part of that weight.", "These states are calculated without spin–orbit coupling, which would split Cs 5p."], "caution": "Some of these results are doubtful; see the notes after them.", "structure": {"cell": {"a": 9.712, "b": 14.997, "c": 6.863, "beta": 107.58}, "sites": [["Cs", "8f", 0.1127, 0.1614, 0.0517], ["Cs", "8f", 0.1995, 0.4291, 0.3756], ["As", "4e", 0, 0.6391, 0.25], ["H", "4e", 0, 0.9968, 0.25]], "relaxed_in": "r²SCAN+rVV10", "starting_structure": "a calculated one from the Alexandria database"}, "values": {"filled_shells": {"Cs 5p": {"electrons_per_atom": 5.9, "centre_eV": -10.06, "lower_mark_eV": -10.7, "upper_mark_eV": -9.5}, "As 4s": {"electrons_per_atom": 1.8, "centre_eV": -8.29, "lower_mark_eV": -9.8, "upper_mark_eV": -8.1}, "As 4p": {"electrons_per_atom": 4.8, "centre_eV": -0.33, "lower_mark_eV": -0.6, "upper_mark_eV": -0.1}, "H 1s": {"electrons_per_atom": 1.6, "centre_eV": -2.29, "lower_mark_eV": -2.6, "upper_mark_eV": -2.0}}, "shares_within_0.3_eV_of_the_valence_band_top_percent": {"As 4p": 84, "the rest": 16}, "shares_within_0.3_eV_of_the_conduction_band_bottom_percent": {"H 1s": 7, "As 4s": 7, "As 4p": 7, "the rest": 79}, "shares_of_the_highest_filled_state_percent": {"As 4p": 89, "H 1s": 1, "the rest": 10}, "shares_of_the_lowest_empty_state_percent": {"H 1s": 12, "As 4s": 8, "the rest": 80}}, "ground_state": {"method": "r²SCAN+rVV10", "program": "our DFT code", "energy_above_hull_meV_per_atom": 27, "magnetic_order": "none"}, "notes_on_the_results": {"notes": ["The highest energy at which Cs 5p holds most of the states is −9.36 eV, and the next band begins 0.95 eV above that.", "The rest of the states lies in shells that aren't named, such as most elements' outer s, or in no orbital, as between the atoms. At the conduction-band bottom it is so large that the named shells are a poor description. Most metals' empty p shells aren't projected on, so their neighbours' counts and shares take in part of that weight.", "The remaining notes are on the crystal's structure and ground state.", "The crystal's relaxation moved far from the starting structure.", "At its size, the gap in r²SCAN+rVV10 is typically 20 to 40% too narrow, by our tests, and can be under half the real one."]}, "run_times": {"this_property": ["Our DFT code, r²SCAN+rVV10 single point with density of states (12 atoms, 80 k-points, 441-point k-mesh for the density of states): 22 s on 16 vCPUs (AMD EPYC)."]}}